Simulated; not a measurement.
{"formula": "Ca5Si2O8(CO3)", "space_group": "P2_1/c", "property": "surface energy and band edges", "of": {"face": "(1 0 -1)", "termination": "2 Ca, with CaO2 at 0.23 Å beneath it as cut"}, "method": {"name": "r²SCAN on a slab, with HSE06 for the band edges that are marked so", "program": "dft", "known_error": "In our tests on ten faces, ionisation energies were on average 0.4 eV off in HSE06 and 0.8 in r²SCAN, and up to 1.1 and 1.7 too low (MgO), and seven faces' affinities 0.3 and 0.4 eV off on average, and up to 0.9 and 1.2; the surface energy is untested."}, "notes": ["The band edges are the crystal's own, and leave out the face's states in the gap.", "The cut breaks 24.5 Ca–O (2.25 to 2.72 Å) bonds per nm², for the two new faces together.", "The slab is bare and stoichiometric. A learned potential (PET-OMat) chose its cut and starting positions, from which r²SCAN relaxed it, with its middle held. A reconstruction may have been missed.", "The remaining notes are on the crystal's structure and ground state.", "The gap in r²SCAN is typically 20 to 30% too narrow, by our tests."], "caution": "Some of these results are doubtful; see the notes after them.", "values": {"surface_energy_J_per_m2": 0.98, "ionisation_energy_eV": 4.99, "electron_affinity_eV": -0.34, "ionisation_energy_hse06_eV": 5.74, "electron_affinity_hse06_eV": -0.65, "gap_at_face_eV": 3.68, "empty_surface_states_below_conduction_bottom_eV": 1.64, "tensile_surface_stress_averaged_over_directions_N_per_m": -0.4, "outer_atoms_move_out_from_slab_middle_A": {"Ca": -0.17}}, "structure": {"cell": {"a": 14.145, "b": 6.687, "c": 10.456, "beta": 101.35}, "sites": [["Ca", "4e", 0.0445, 0.0608, 0.2602], ["Ca", "4e", 0.111, 0.7418, 0.0323], ["Ca", "4e", 0.3262, 0.0082, 0.1333], ["Ca", "4e", 0.3308, 0.0086, 0.5458], ["Ca", "4e", 0.4264, 0.6599, 0.3595], ["Si", "4e", 0.1044, 0.2497, 0.0266], ["Si", "4e", 0.4434, 0.223, 0.3666], ["C", "4e", 0.2196, 0.6994, 0.3114], ["O", "4e", 0.0305, 0.1617, 0.8991], ["O", "4e", 0.0337, 0.1523, 0.6162], ["O", "4e", 0.1288, 0.7181, 0.2924], ["O", "4e", 0.1653, 0.0686, 0.1095], ["O", "4e", 0.17, 0.0766, 0.4769], ["O", "4e", 0.2638, 0.6974, 0.2141], ["O", "4e", 0.2703, 0.688, 0.4289], ["O", "4e", 0.3887, 0.1667, 0.7349], ["O", "4e", 0.4031, 0.505, 0.8607], ["O", "4e", 0.418, 0.1641, 0.9948], ["O", "4e", 0.4406, 0.7415, 0.1265]], "relaxed_in": "r²SCAN", "starting_structure": "a measured one from the Crystallography Open Database", "slab": {"atoms": 228, "thickness_A": 27.4, "surface_cell": {"a": 6.69, "b": 15.85, "gamma": 90.0}}}, "ground_state": {"method": "r²SCAN", "program": "dft", "energy_above_hull_meV_per_atom": 0, "magnetic_order": "none"}, "notes_on_the_results": {"notes": ["Relaxing moves Ca atoms by up to 1.8 Å, so the values are of a face that has rearranged, and may no longer end as it was cut.", "The lowest of the face's empty states lies only 1.31 eV under the vacuum level, and so may reach well outside the face."]}, "run_times": {"this_property": ["The learned potential PET-OMat, first guess at the structure, which DFT may not use (76 atoms): 20 s on 4 vCPUs (AMD EPYC).", "The learned potential PET-OMat, screening and relaxations of candidate slabs, 5 runs: from 14 s (at most 128 atoms) to 28 min (at most 200 atoms, 10 faces) on 16 vCPUs, summing to 47 min.", "r²SCAN relaxation in a fixed cell, 8 runs (cell with vacuum): from 1.9 min (76 atoms, 6 k-points, 13 steps) to 5.0 min (228 atoms, 6 k-points, 7 steps) on 16 vCPUs (Intel Xeon), summing to 25 min.", "r²SCAN single point, 17 runs: from 18 s (76 atoms, 12 k-points) to 4.9 min (228 atoms, 4 k-points, cell with vacuum) on 16 vCPUs (Intel Xeon), summing to 24 min.", "r²SCAN single point with band energies, 6 runs: from 14 s (76 atoms, 12 k-points, bands at 1 k-point) to 14 min (228 atoms, 6 k-points, bands at 14 k-points, cell with vacuum) on 16 vCPUs (Intel Xeon), summing to 34 min.", "HSE06 single point with band energies (76 atoms, 9 k-points, bands at 1 k-point): 59 s on 32 vCPUs (Intel Xeon).", "HSE06 single point, 4 runs (cell with vacuum): from 94 s (76 atoms, 4 k-points) to 5.7 min (152 atoms, 2 k-points) on 16 vCPUs (Intel Xeon), summing to 15 min.", "Together these used 39 vCPU-hours.", "These runs were for 4 cuts of its faces together."]}}